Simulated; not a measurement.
{"series": "added F, on bare Ir(100)", "what_changes": "the coverage", "about": "These values are gathered from the members' own records, and the series may have further members that aren't given here. A pair of members is compared in the methods that have both. The methods disagree on it if two put it in opposite orders, each by more than any stated margin, and it's otherwise too close to tell if one is within that margin. Signs are counted likewise. A percentage is null where the mean size is within the margin. Agreement between methods doesn't show that they're right.", "quantities": [{"quantity": "the mean energy of 1/2 F₂(g) → F(surface), in eV", "methods_and_checks": ["r²SCAN+rVV10, on the lowest structures that a search on learned potentials and DFT's relaxations found. A mean or a change counts from the starting surface. RPBE and rev-vdW-DF2 are single points on the r²SCAN+rVV10 structures and lattice, and of those only rev-vdW-DF2 has dispersion. The cell keeps the untreated lattice, so a modified layer can be strained. Energies have no zero-point, thermal or spin–orbit terms, and none is a barrier. Against measurements, r²SCAN+rVV10 overbound atoms on metals by a mean 12% of their bonds (28% for halogens), where RPBE erred by 5%, and its shifts of levels were off by 38%. Both missed our marks."], "members": [{"member": "0.9 per nm², or 1/16 for each (1×1) cell of the unreconstructed face", "note": "The added atoms lie on the surface, and break none of its back bonds.", "r²SCAN+rVV10": -2.97, "RPBE": -2.35, "rev-vdW-DF2": -2.69}, {"member": "3.4 per nm², or 1/4 for each (1×1) cell of the unreconstructed face", "note": "The added atoms lie on the surface, and break none of its back bonds.", "r²SCAN+rVV10": -3.07, "RPBE": -2.38, "rev-vdW-DF2": -2.76}, {"member": "6.8 per nm², or 1/2 for each (1×1) cell of the unreconstructed face", "note": "The added atoms lie on the surface, and break none of its back bonds.", "r²SCAN+rVV10": -2.99, "RPBE": -2.31, "rev-vdW-DF2": -2.69}, {"member": "10.2 per nm², or 3/4 for each (1×1) cell of the unreconstructed face", "note": "The added atoms lie on the surface, and break none of its back bonds.", "r²SCAN+rVV10": -2.85, "RPBE": -2.18, "rev-vdW-DF2": -2.56}, {"member": "13.6 per nm², or 1 for each (1×1) cell of the unreconstructed face", "note": "The added atoms lie on the surface, and break none of its back bonds.", "r²SCAN+rVV10": -2.72, "RPBE": -2.18, "rev-vdW-DF2": -2.51}, {"member": "20.4 per nm², or 3/2 for each (1×1) cell of the unreconstructed face", "note": "Back bonds broken in the cell: 16. Added atoms that lie beneath a neighbour: 3. Atoms other than H, N, O, S and halogens that lie over 1.2 Å from the starting places that they best match: 2 Ir (up to 4.5 Å; 2 lifted by over 1.5 Å, and at most 3.8).", "r²SCAN+rVV10": -2.44, "RPBE": -1.93, "rev-vdW-DF2": -2.2}, {"member": "27.2 per nm², or 2 for each (1×1) cell of the unreconstructed face", "note": "Back bonds broken in the cell: 26. Added atoms that lie beneath a neighbour: 6. Atoms other than H, N, O, S and halogens that lie over 1.2 Å from the starting places that they best match: 4 Ir (up to 4.7 Å; 4 lifted by over 1.5 Å, and at most 4.0).", "r²SCAN+rVV10": -2.3, "RPBE": -1.75, "rev-vdW-DF2": -2.05}], "agreement": {"margin": 0.03, "all methods": {"on_each_member's_sign": {"agree": 7, "disagree": 0}, "on_each_pair's_order": {"agree": 18, "disagree": 0, "too_close_to_tell": 3}}, "RPBE against r²SCAN+rVV10": {"on_each_member's_sign": {"agree": 7, "disagree": 0}, "on_each_pair's_order": {"agree": 18, "disagree": 0, "too_close_to_tell": 3}, "mean_difference": 0.609, "mean_absolute_difference_as_percent_of_the_mean_size": 22.0, "mean_absolute_difference_in_changes_between_members_as_percent_of_their_mean_size": 25.7}, "rev-vdW-DF2 against r²SCAN+rVV10": {"on_each_member's_sign": {"agree": 7, "disagree": 0}, "on_each_pair's_order": {"agree": 20, "disagree": 0, "too_close_to_tell": 1}, "mean_difference": 0.269, "mean_absolute_difference_as_percent_of_the_mean_size": 9.7, "mean_absolute_difference_in_changes_between_members_as_percent_of_their_mean_size": 12.6}}}, {"quantity": "the change of the work function, in eV", "methods_and_checks": [{"for": ["0.9 per nm², or 1/16 for each (1×1) cell of the unreconstructed face", "3.4 per nm², or 1/4 for each (1×1) cell of the unreconstructed face", "6.8 per nm², or 1/2 for each (1×1) cell of the unreconstructed face", "10.2 per nm², or 3/4 for each (1×1) cell of the unreconstructed face", "13.6 per nm², or 1 for each (1×1) cell of the unreconstructed face"], "about": "r²SCAN+rVV10, on the lowest structures that a search on learned potentials and DFT's relaxations found. A mean or a change counts from the starting surface. RPBE and rev-vdW-DF2 are single points on the r²SCAN+rVV10 structures and lattice, and of those only rev-vdW-DF2 has dispersion. The cell keeps the untreated lattice, so a modified layer can be strained. Energies have no zero-point, thermal or spin–orbit terms, and none is a barrier. Against measurements, r²SCAN+rVV10 overbound atoms on metals by a mean 12% of their bonds (28% for halogens), where RPBE erred by 5%, and its shifts of levels were off by 38%. Both missed our marks."}, {"for": ["20.4 per nm², or 3/2 for each (1×1) cell of the unreconstructed face", "27.2 per nm², or 2 for each (1×1) cell of the unreconstructed face"], "about": "r²SCAN+rVV10, on the lowest structures that a search on learned potentials and DFT's relaxations found. A mean or a change counts from the starting surface. RPBE and rev-vdW-DF2 are single points on the r²SCAN+rVV10 structures and lattice, and of those only rev-vdW-DF2 has dispersion. The cell keeps the untreated lattice, so a modified layer can be strained. Energies have no zero-point, thermal or spin–orbit terms, and none is a barrier. Against measurements, r²SCAN+rVV10 overbound atoms on metals by a mean 12% of their bonds (28% for halogens), where RPBE erred by 5%, and its shifts of levels were off by 38%. Both missed our marks. A rebuilt layer's shift of levels depends on the structure that its search ended in, which all the methods share. In 76 such layers a second search moved it by a mean 22% (0.24 eV) in r²SCAN+rVV10, and by up to 2 eV, with a change of sign. It moved 78 plain overlayers' shifts by a mean 4%, and seven of those by 0.05 to 0.5 eV."}], "members": [{"member": "0.9 per nm², or 1/16 for each (1×1) cell of the unreconstructed face", "r²SCAN+rVV10": 0.09, "RPBE": 0.09, "rev-vdW-DF2": 0.09}, {"member": "3.4 per nm², or 1/4 for each (1×1) cell of the unreconstructed face", "r²SCAN+rVV10": 0.33, "RPBE": 0.29, "rev-vdW-DF2": 0.29}, {"member": "6.8 per nm², or 1/2 for each (1×1) cell of the unreconstructed face", "r²SCAN+rVV10": 0.56, "RPBE": 0.49, "rev-vdW-DF2": 0.48}, {"member": "10.2 per nm², or 3/4 for each (1×1) cell of the unreconstructed face", "r²SCAN+rVV10": 1.0, "RPBE": 0.89, "rev-vdW-DF2": 0.89}, {"member": "13.6 per nm², or 1 for each (1×1) cell of the unreconstructed face", "r²SCAN+rVV10": 2.47, "RPBE": 2.29, "rev-vdW-DF2": 2.27}, {"member": "20.4 per nm², or 3/2 for each (1×1) cell of the unreconstructed face", "r²SCAN+rVV10": 2.16, "RPBE": 2.13, "rev-vdW-DF2": 2.09}, {"member": "27.2 per nm², or 2 for each (1×1) cell of the unreconstructed face", "r²SCAN+rVV10": 2.22, "RPBE": 2.11, "rev-vdW-DF2": 2.07}], "agreement": {"margin": 0.03, "all methods": {"on_each_member's_sign": {"agree": 7, "disagree": 0}, "on_each_pair's_order": {"agree": 20, "disagree": 0, "too_close_to_tell": 1}}, "RPBE against r²SCAN+rVV10": {"on_each_member's_sign": {"agree": 7, "disagree": 0}, "on_each_pair's_order": {"agree": 20, "disagree": 0, "too_close_to_tell": 1}, "mean_difference": -0.0771, "mean_absolute_difference_as_percent_of_the_mean_size": 6.1, "mean_absolute_difference_in_changes_between_members_as_percent_of_their_mean_size": 6.2}, "rev-vdW-DF2 against r²SCAN+rVV10": {"on_each_member's_sign": {"agree": 7, "disagree": 0}, "on_each_pair's_order": {"agree": 20, "disagree": 0, "too_close_to_tell": 1}, "mean_difference": -0.0929, "mean_absolute_difference_as_percent_of_the_mean_size": 7.4, "mean_absolute_difference_in_changes_between_members_as_percent_of_their_mean_size": 6.9}}}, {"quantity": "the energy to take off Ir(g), in eV", "methods_and_checks": ["r²SCAN+rVV10. Each value is one local removal from the lowest structure that a search found, with ligands from within 5 Å. What stays behind was only relaxed, so a value is an upper bound, and can jump by several eV between members with the atom that was within reach and how well its hole heals. All the methods share those structures, so their agreement doesn't make such a jump a trend in etching. None has been checked against a measurement. RPBE and rev-vdW-DF2 are single points on the r²SCAN+rVV10 structures and lattice, and of those only rev-vdW-DF2 has dispersion. The cell keeps the untreated lattice, so a modified layer can be strained. Energies have no zero-point, thermal or spin–orbit terms, and none is a barrier."], "members": [{"member": "0.9 per nm², or 1/16 for each (1×1) cell of the unreconstructed face", "note": "Bonds cut: 8 Ir–Ir and 1 Ir–F.", "r²SCAN+rVV10": 8.24, "RPBE": 6.82, "rev-vdW-DF2": 8.27}, {"member": "3.4 per nm², or 1/4 for each (1×1) cell of the unreconstructed face", "note": "Bonds cut: 7 Ir–Ir and 1 Ir–F.", "r²SCAN+rVV10": 8.21, "RPBE": 6.71, "rev-vdW-DF2": 8.19}, {"member": "6.8 per nm², or 1/2 for each (1×1) cell of the unreconstructed face", "note": "Bonds cut: 8 Ir–Ir and 1 Ir–F.", "r²SCAN+rVV10": 8.0, "RPBE": 6.54, "rev-vdW-DF2": 8.01}, {"member": "10.2 per nm², or 3/4 for each (1×1) cell of the unreconstructed face", "note": "Bonds cut: 2 Ir–F and 8 Ir–Ir.", "r²SCAN+rVV10": 7.72, "RPBE": 6.09, "rev-vdW-DF2": 7.64}], "agreement": {"margin": 0.03, "all methods": {"on_each_member's_sign": {"agree": 4, "disagree": 0}, "on_each_pair's_order": {"agree": 5, "disagree": 0, "too_close_to_tell": 1}}, "RPBE against r²SCAN+rVV10": {"on_each_member's_sign": {"agree": 4, "disagree": 0}, "on_each_pair's_order": {"agree": 5, "disagree": 0, "too_close_to_tell": 1}, "mean_difference": -1.5, "mean_absolute_difference_as_percent_of_the_mean_size": 18.7, "mean_absolute_difference_in_changes_between_members_as_percent_of_their_mean_size": 37.9}, "rev-vdW-DF2 against r²SCAN+rVV10": {"on_each_member's_sign": {"agree": 4, "disagree": 0}, "on_each_pair's_order": {"agree": 5, "disagree": 0, "too_close_to_tell": 1}, "mean_difference": -0.015, "mean_absolute_difference_as_percent_of_the_mean_size": 0.4, "mean_absolute_difference_in_changes_between_members_as_percent_of_their_mean_size": 20.3}}}, {"quantity": "the energy to take off IrF₄(g), in eV", "methods_and_checks": ["r²SCAN+rVV10. Each value is one local removal from the lowest structure that a search found, with ligands from within 5 Å. What stays behind was only relaxed, so a value is an upper bound, and can jump by several eV between members with the atom that was within reach and how well its hole heals. All the methods share those structures, so their agreement doesn't make such a jump a trend in etching. None has been checked against a measurement. RPBE and rev-vdW-DF2 are single points on the r²SCAN+rVV10 structures and lattice, and of those only rev-vdW-DF2 has dispersion. The cell keeps the untreated lattice, so a modified layer can be strained. Energies have no zero-point, thermal or spin–orbit terms, and none is a barrier."], "members": [{"member": "6.8 per nm², or 1/2 for each (1×1) cell of the unreconstructed face", "note": "Bonds cut: 7 Ir–F and 8 Ir–Ir. It had 1 of its 4 ligands, and took 3 from other atoms. With the rest in its lowest known form it would be 5.64 eV in r²SCAN+rVV10.", "r²SCAN+rVV10": 6.07, "RPBE": 3.31, "rev-vdW-DF2": 5.39}, {"member": "10.2 per nm², or 3/4 for each (1×1) cell of the unreconstructed face", "note": "Bonds cut: 6 Ir–F and 8 Ir–Ir. It had 2 of its 4 ligands, and took 2 from other atoms. With the rest in its lowest known form it would be 4.11 eV in r²SCAN+rVV10.", "r²SCAN+rVV10": 4.87, "RPBE": 2.0, "rev-vdW-DF2": 4.19}, {"member": "13.6 per nm², or 1 for each (1×1) cell of the unreconstructed face", "note": "Bonds cut: 8 Ir–Ir and 4 Ir–F. It had 1 of its 4 ligands, and took 3 from other atoms. With the rest in its lowest known form it would be 2.82 eV in r²SCAN+rVV10.", "r²SCAN+rVV10": 3.51, "RPBE": 1.46, "rev-vdW-DF2": 3.42}, {"member": "20.4 per nm², or 3/2 for each (1×1) cell of the unreconstructed face", "note": "Bonds cut: 2 Ir–F. It had 4 of its 4 ligands already.", "r²SCAN+rVV10": 1.19, "RPBE": -0.21, "rev-vdW-DF2": 0.83}, {"member": "27.2 per nm², or 2 for each (1×1) cell of the unreconstructed face", "note": "Bonds cut: 2 Ir–Ir and 8 Ir–F. It had 4 of its 4 ligands, but by the net change it left 3 of those behind, and took 3 from other atoms.", "r²SCAN+rVV10": 1.72, "RPBE": -0.18, "rev-vdW-DF2": 1.26}], "agreement": {"margin": 0.03, "all methods": {"on_each_member's_sign": {"agree": 3, "disagree": 2}, "on_each_pair's_order": {"agree": 9, "disagree": 0, "too_close_to_tell": 1}}, "RPBE against r²SCAN+rVV10": {"on_each_member's_sign": {"agree": 3, "disagree": 2}, "on_each_pair's_order": {"agree": 9, "disagree": 0, "too_close_to_tell": 1}, "mean_difference": -2.2, "mean_absolute_difference_as_percent_of_the_mean_size": 63.2, "mean_absolute_difference_in_changes_between_members_as_percent_of_their_mean_size": 29.4}, "rev-vdW-DF2 against r²SCAN+rVV10": {"on_each_member's_sign": {"agree": 5, "disagree": 0}, "on_each_pair's_order": {"agree": 10, "disagree": 0}, "mean_difference": -0.454, "mean_absolute_difference_as_percent_of_the_mean_size": 13.1, "mean_absolute_difference_in_changes_between_members_as_percent_of_their_mean_size": 11.6}}}, {"quantity": "the energy to take off IrF₆(g), in eV", "methods_and_checks": ["r²SCAN+rVV10. Each value is one local removal from the lowest structure that a search found, with ligands from within 5 Å. What stays behind was only relaxed, so a value is an upper bound, and can jump by several eV between members with the atom that was within reach and how well its hole heals. All the methods share those structures, so their agreement doesn't make such a jump a trend in etching. None has been checked against a measurement. RPBE and rev-vdW-DF2 are single points on the r²SCAN+rVV10 structures and lattice, and of those only rev-vdW-DF2 has dispersion. The cell keeps the untreated lattice, so a modified layer can be strained. Energies have no zero-point, thermal or spin–orbit terms, and none is a barrier."], "members": [{"member": "10.2 per nm², or 3/4 for each (1×1) cell of the unreconstructed face", "note": "Bonds cut: 10 Ir–F and 8 Ir–Ir. It had 2 of its 6 ligands, and took 4 from other atoms.", "r²SCAN+rVV10": 6.42, "RPBE": 2.93, "rev-vdW-DF2": 5.36}, {"member": "13.6 per nm², or 1 for each (1×1) cell of the unreconstructed face", "note": "Bonds cut: 7 Ir–F and 8 Ir–Ir. It had 1 of its 6 ligands, and took 5 from other atoms.", "r²SCAN+rVV10": 5.44, "RPBE": 2.45, "rev-vdW-DF2": 4.83}, {"member": "20.4 per nm², or 3/2 for each (1×1) cell of the unreconstructed face", "note": "Bonds cut: 4 Ir–F. It had 6 of its 6 ligands, but by the net change it left 2 of those behind, and took 2 from other atoms.", "r²SCAN+rVV10": 0.91, "RPBE": -0.35, "rev-vdW-DF2": 0.52}, {"member": "27.2 per nm², or 2 for each (1×1) cell of the unreconstructed face", "note": "Bonds cut: 2 Ir–Ir and 7 Ir–F. It had 6 of its 6 ligands, but by the net change it left 2 of those behind, and took 2 from other atoms.", "r²SCAN+rVV10": 2.16, "RPBE": -0.32, "rev-vdW-DF2": 1.41}], "agreement": {"margin": 0.03, "all methods": {"on_each_member's_sign": {"agree": 2, "disagree": 2}, "on_each_pair's_order": {"agree": 5, "disagree": 0, "too_close_to_tell": 1}}, "RPBE against r²SCAN+rVV10": {"on_each_member's_sign": {"agree": 2, "disagree": 2}, "on_each_pair's_order": {"agree": 5, "disagree": 0, "too_close_to_tell": 1}, "mean_difference": -2.56, "mean_absolute_difference_as_percent_of_the_mean_size": 68.5, "mean_absolute_difference_in_changes_between_members_as_percent_of_their_mean_size": 36.3}, "rev-vdW-DF2 against r²SCAN+rVV10": {"on_each_member's_sign": {"agree": 4, "disagree": 0}, "on_each_pair's_order": {"agree": 6, "disagree": 0}, "mean_difference": -0.703, "mean_absolute_difference_as_percent_of_the_mean_size": 18.8, "mean_absolute_difference_in_changes_between_members_as_percent_of_their_mean_size": 10.9}}}]}